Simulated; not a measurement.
{"formula": "Li2ZnCl4", "space_group": "Pnma", "property": "relaxed structure and formation energy", "method": {"name": "r²SCAN", "program": "dft", "known_error": "On oxides and halides in our tests, it missed measured formation enthalpies by 0.07 eV per atom and volumes by 1% on average. Its competing phases and elements may have used any of our builds. Put on one zero, their energies agreed within 0.13 meV per atom in nine of ten, but about one magnetic run in fifty ended in another state."}, "notes": ["A learned potential took the relaxation's first steps, and DFT finished it. No distortion of lower symmetry was looked for, except any that an order of spins or orbitals brings, so the crystal may be unstable against one.", "The hull is built from a list of measured and predicted phases of these elements, in the same method. Most of those were relaxed by a learned potential and then loosely by DFT, which in a few left the potential's cell as it was.", "A label such as Li1 counts that element's sites, in the structure's order.", "The formation energy is relative to bcc Li, hcp Zn and Cl₂ molecules.", "The gap of a halide in r²SCAN is typically 25 to 35% too narrow, by our tests."], "values": {"formation_energy_eV_per_atom": -1.779, "energy_above_hull_meV_per_atom": 0, "cohesive_energy_eV_per_atom": 3.18, "band_gap_eV": 5.44, "gap_is_direct": true, "least_direct_gap_eV": 5.44, "density_g_per_cm3": 2.57, "volume_Å3_per_atom": 20.4, "magnetic_order": "none", "dimensions_of_bonding": 3, "is_polar": false, "nearest_neighbours_Å": {"Zn–Cl": 2.23, "Li–Cl": 2.52}, "neighbours": {"Li1": "6 Cl (2 at 2.53, 2 at 2.58 and 2 at 2.60 Å) [LiCl₆ octahedron, angles 86 to 94°]", "Li2": "6 Cl at 2.52 to 2.72 Å [LiCl₆ octahedron, angles 82 to 96°]", "Zn": "4 Cl (1 at 2.23, 2 at 2.28 and 1 at 2.29 Å) [ZnCl₄ tetrahedron, angles 101 to 116°]", "Cl1": "1 Zn at 2.29 Å and 3 Li (1 at 2.52 and 2 at 2.58 Å)", "Cl2": "1 Zn at 2.23 Å and 3 Li (2 at 2.53 and 1 at 2.62 Å)", "Cl3": "1 Zn at 2.28 Å and 3 Li (1 at 2.55, 1 at 2.60 and 1 at 2.72 Å)"}, "shortest_distances_of_other_pairs_Å": {"Li–Zn": 3.33, "Li–Li": 3.69}, "lowest_mixture_of_other_formulas": [{"formula": "LiCl", "space_group": "Fm-3m", "share_of_atoms": 0.571, "formation_energy_eV_per_atom": -2.071, "structure_is_from": "the Materials Project"}, {"formula": "ZnCl2", "space_group": "I-42d", "share_of_atoms": 0.429, "formation_energy_eV_per_atom": -1.381, "structure_is_from": "the Materials Project"}], "energy_above_that_mixture_meV_per_atom": -3}, "measured": ["Measured at an unlisted temperature: a = 12.776 Å, b = 7.418 Å and c = 6.111 Å (Pfitzner et al., Zeitschrift für anorganische und allgemeine Chemie 619, 993, 1993; COD 1517837). The relaxed volume is 1.4% smaller. In the measured cell, the relaxed fractional coordinates put every atom within 0.06 Å of its measured place.", "Measured: volume 20.68 Å³/atom (diffraction)."], "structure": {"cell": {"a": 12.722, "b": 7.383, "c": 6.082}, "sites": [["Li", "4a", 0, 0, 0], ["Li", "4c", 0.2311, 0.25, 0.4943], ["Zn", "4c", 0.4113, 0.25, 0.9166], ["Cl", "4c", 0.074, 0.25, 0.7462], ["Cl", "4c", 0.411, 0.25, 0.2837], ["Cl", "8d", 0.1657, 0.5071, 0.2509]], "relaxed_in": "r²SCAN", "before_relaxation": {"source": "a measured one from the Crystallography Open Database", "space_group": "Pnma", "cell": {"a": 12.776, "b": 7.418, "c": 6.111}, "sites": [["Li", "4a", 0, 0, 0], ["Li", "4c", 0.231, 0.25, 0.486], ["Zn", "4c", 0.4098, 0.25, 0.9174], ["Cl", "4c", 0.0729, 0.25, 0.7423], ["Cl", "4c", 0.4084, 0.25, 0.2828], ["Cl", "8d", 0.1672, 0.5067, 0.2522]]}}, "notes_on_the_results": {"notes": ["Through its 6 Cl, Li1 shares edges with 4 Li and 2 Zn, and corners with 4 Li (Li–Cl–Li 126 to 131°) and 2 Zn. Through its 6 Cl, Li2 shares edges with 2 Li and 1 Zn, and corners with 8 Li (Li–Cl–Li 126 to 132°) and 4 Zn. Through its 4 Cl, Zn shares edges with 3 Li, and corners with 6 Li.", "Another structure of this formula, a measured one (COD 8103840) in space group Fd-3m, lies 1 meV per atom below the crystal, which counts as a tie, and its volume is about 4% smaller.", "The relaxed crystal is itself among the listed phases, one from the Materials Project, and the Materials Project or the COD lists a sample in its space group.", "No moments survive from a start with parallel spins.", "The band gap is direct, at Γ."]}, "run_times": {"relaxation_and_ground_state": ["r²SCAN single point (28 atoms, 18 k-points, spin-polarised): 23 s on 4 vCPUs (AMD EPYC).", "r²SCAN single point (28 atoms, 90 k-points): 11 s on 16 vCPUs (AMD EPYC).", "r²SCAN relaxation (28 atoms, 18 k-points, 4 steps): 9 s on 16 vCPUs (AMD EPYC).", "r²SCAN single point with band energies (28 atoms, 18 k-points, bands at 58 k-points): 17 s on 16 vCPUs (AMD EPYC).", "r²SCAN single point with band energies (28 atoms, 18 k-points, bands at 4 k-points): 14 s on 4 vCPUs (AMD EPYC).", "Together these used 12 vCPU-minutes."]}}